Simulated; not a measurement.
{"formula": "K4Np3ZrS8", "space_group": "R-3m", "property": "relaxed structure and formation energy", "method": {"name": "r²SCAN+rVV10", "program": "dft", "known_error": "On compounds of Pa to Cm in our tests, with or without rVV10, it missed over 50 measured formation enthalpies by 0.07 to 0.08 eV per atom and 147 volumes by 2.2% on average."}, "notes": ["A learned potential took the relaxation's first steps, and DFT finished it. No distortion of lower symmetry was looked for, except any that an order of spins or orbitals brings, so the crystal may be unstable against one.", "The values with spin–orbit coupling rest on a further run, with no atom moved and the spins started along c. All the others leave it out. With Pa to Cm we haven't tested the coupling's effect on the formation energy against measurement, and it can differ much between functionals and between programs.", "The hull is built from a list of measured and predicted phases of these elements, in the same method. Most of those were relaxed by a learned potential and then loosely by DFT, which in a few left the potential's cell as it was.", "In our tests the cohesive energies of 22 transition metals missed by 0.4 eV per atom on average, and a compound carries its elements' errors in proportion.", "In our tests the cohesive energies of Th to Cm missed by up to 1 eV per atom.", "The states at the Fermi level are averaged over about 0.1 eV.", "A label such as K1 counts that element's sites, in the structure's order.", "The formation energy is relative to bcc K, α-Np, ω-Zr (lower in r²SCAN+rVV10 than its usual form) and orthorhombic S₈.", "Our list of phases has no other structure of this formula, so none was compared.", "A partly filled 5f shell has several states in r²SCAN, and a calculation can end in one that is up to 0.1 eV per atom above the lowest, with another gap and another ranking of the magnetic orders. In our tests, r²SCAN's volumes for metals with moments on uranium, plutonium or americium ran from 6% too small to 15% too large.", "The moments on neptunium are the spins alone, without the orbital moment, which opposes the spin and is usually as large or larger. The real moments on neptunium, and their order, may be quite different, and in many such metals they vanish.", "Neptunium has no stable isotope, so this crystal is radioactive.", "DFT can miss strong correlation in the 5f bands of neptunium, so the real states at the Fermi level may be quite different.", "r²SCAN+rVV10 can give a metal moments that are too large, or that the real one lacks, and can choose the wrong order."], "caution": "Some of these results are doubtful; see the notes after them.", "structure": {"cell": {"a": 8.081, "c": 21.815}, "sites": [["K", "3a", 0, 0, 0], ["K", "9e", 0.5, 0, 0], ["Np", "9d", 0.5, 0, 0.5], ["Zr", "3b", 0, 0, 0.5], ["S", "6c", 0, 0, 0.2372], ["S", "18h", 0.1579, 0.8421, 0.5681]], "relaxed_in": "r²SCAN+rVV10", "before_relaxation": {"source": "a calculated one from the Alexandria database", "space_group": "R-3m", "cell": {"a": 8.004, "c": 22.178}, "sites": [["K", "3a", 0, 0, 0], ["K", "9e", 0.5, 0, 0], ["Np", "9d", 0.5, 0, 0.5], ["Zr", "3b", 0, 0, 0.5], ["S", "6c", 0, 0, 0.2347], ["S", "18h", 0.1607, 0.8393, 0.5668]]}}, "values": {"formation_energy_eV_per_atom": -1.884, "energy_above_hull_meV_per_atom": 18, "cohesive_energy_eV_per_atom": 4.95, "band_gap_eV": 0.0, "states_at_fermi_level_per_eV_per_atom": 0.16, "unenhanced_sommerfeld_coefficient_mJ_per_K2_per_mol_of_atoms": 0.38, "density_g_per_cm3": 4.91, "volume_Å3_per_atom": 25.7, "magnetic_order": "antiferromagnetic", "kind_of_order_is_decided_in_this_method": false, "net_moment_μB_per_formula_unit": 0.0, "formation_energy_with_spin_orbit_eV_per_atom": -1.844, "band_gap_with_spin_orbit_eV": 0.0, "states_at_fermi_level_with_spin_orbit_per_eV_per_atom": 0.36, "dimensions_of_bonding": 3, "is_polar": false, "nearest_neighbours_Å": {"Zr–S": 2.66, "Np–S": 2.79, "K–S": 3.13}, "neighbours": {"K1": "6 S at 3.26 Å [KS₆ octahedron, angles 81 to 99°]", "K2": "6 S (4 at 3.13 and 2 at 3.14 Å) [KS₆ octahedron, angles 75 to 105°]", "Np": "6 S (2 at 2.79 and 4 at 2.82 Å) [NpS₆ octahedron, angles 82 to 98°]", "Zr": "6 S at 2.66 Å [ZrS₆ octahedron]", "S1": "3 Np at 2.79 Å and 3 K at 3.14 Å", "S2": "1 Zr at 2.66 Å, 2 Np at 2.82 Å and 3 K (2 at 3.13 and 1 at 3.26 Å)"}, "lowest_mixture_of_other_formulas": [{"formula": "KNpS2", "space_group": "R-3m", "share_of_atoms": 0.75, "formation_energy_eV_per_atom": -1.941, "structure_is_from": "Alexandria"}, {"formula": "KZrS2", "space_group": "R-3m", "share_of_atoms": 0.25, "formation_energy_eV_per_atom": -1.783, "structure_is_from": "the Materials Project"}], "energy_above_that_mixture_meV_per_atom": 18}, "notes_on_the_results": {"notes": ["Through its 6 S, Np shares edges with 4 Np and 2 Zr. Through its 6 S, Zr shares edges with 6 Np. That count leaves out K.", "The magnetic order is undecided, since the lowest states are too close to rank with confidence.", "The Zr ions lie on a symmetry axis and, by a rough count from the net moment, may have their d level partly filled, and no run started from a Jahn–Teller distortion that alternates from ion to ion. So r²SCAN+rVV10 could have missed a gap that needs such a distortion, or an order of the orbitals or charges."]}, "run_times": {"relaxation_and_ground_state": ["The learned potential PET-OMat, first guess at the structure, which DFT may not use (16 atoms): 8 s on 4 vCPUs (AMD EPYC).", "r²SCAN+rVV10 single point (16 atoms, 3×3×3 k-mesh, spin-polarised): 9.4 min on 4 vCPUs (Intel Xeon).", "r²SCAN+rVV10 single point, 12 runs (spin-polarised): from 13 s (16 atoms, 5×5×5 k-mesh, light settings) to 19 min (16 atoms, 784 k-points) on 16 vCPUs, summing to 60 min.", "r²SCAN+rVV10 single point (32 atoms, 392 k-points, spin-polarised): 21 min on 32 vCPUs (Intel Xeon).", "r²SCAN+rVV10 relaxation (16 atoms, 100 k-points, spin-polarised, 7 steps): 9.9 min on 16 vCPUs (Intel Xeon).", "r²SCAN+rVV10 single point with band energies, with its SCF unconverged (32 atoms, 392 k-points, bands at 35 k-points, spin-polarised): 12 min on 16 vCPUs (AMD EPYC).", "r²SCAN+rVV10 single point with band energies (32 atoms, 392 k-points, bands at 35 k-points, spin-polarised): 21 min on 32 vCPUs (Intel Xeon).", "r²SCAN+rVV10 single point with density of states (32 atoms, 32 k-points, 256-point k-mesh for the density of states, spin-polarised): 8.2 min on 16 vCPUs (Intel Xeon).", "r²SCAN+rVV10+SOC single point with density of states (32 atoms, 32 k-points, 256-point k-mesh for the density of states): 36 min on 16 vCPUs (Intel Xeon).", "Together these used 56 vCPU-hours."]}}